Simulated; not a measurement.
{"series": "Ir(MeCp)(chd)* → Ir(cyclo[C(CH2)CHCHCHCH])(chd)* + H* (MeCp is methylcyclopentadienyl, C6H7) (chd is 1,3-cyclohexadiene, C6H8) on Ir(211)", "what_changes": "the layer that covers the face", "about": "These values are gathered from the members' own records, and the series may have further members that aren't given here. A pair of members is compared in the methods that have both. The methods disagree on it if two put it in opposite orders, each by more than any stated margin, and it's otherwise too close to tell if one is within that margin. Signs are counted likewise. A percentage is null where the mean size is within the margin. Agreement between methods doesn't show that they're right.", "quantities": [{"quantity": "the top above the free molecule, in eV", "methods_and_checks": ["Plane-wave PAW DFT. rev-vdW-DF2 made the structures and vibrations, from starts that learned potentials proposed, and r²SCAN+rVV10, optB88-vdW and RPBE are single points on those structures. optB88-vdW is close kin to rev-vdW-DF2, so their agreement shows little. RPBE has no dispersion, so it binds large fragments too weakly, to the slab and to each other. A star marks what is adsorbed. Energies are electronic, with no zero-point energy unless they say so. PET-MAD ran with D3 dispersion. A covered cell keeps its whole layer, and no barrier to getting through that is counted. Against 15 barriers of small molecules on Ru, Rh, Ir and NiAl, derived from measurements (three are those of functionals that match molecular beams, one of them RPBE), the mean absolute error was 0.41 eV (46% of the mean size) in rev-vdW-DF2, 0.50 (55%) in r²SCAN+rVV10, 0.35 (39%) in optB88-vdW and 0.16 (18%) in RPBE. On average rev-vdW-DF2 put the 7 from the gas 0.56 eV (77%) too low, the 5 splittings on the surface 0.29 eV (31%) too low and the 3 recombinations 0.28 eV (22%) too high. In rev-vdW-DF2, 29 differences between them of over 0.2 eV (0.87 on average) were 58% off, and 86% had the right sign. So rev-vdW-DF2 missed our pass mark (0.2 eV and 25%, with differences under 50% off and 85% right in sign). RPBE met it. Trends between faces are barely tested. No measured case had a halogen, a precursor or a large ligand, or was on Mo or a silicide. That check is of clean faces. Among spectators only two values were checked, water's binding among O on Ru and CO's barrier to burning among O on Rh (with 0.44 of a layer, against the measured 0.5), and the mean absolute error was 0.18 eV (20% of the mean size) in rev-vdW-DF2, 0.33 (37%) in r²SCAN+rVV10, 0.18 (21%) in optB88-vdW and 0.27 (30%) in RPBE. These are too few for a pass."], "members": [{"member": "none", "rev-vdW-DF2": -3.49, "r²SCAN+rVV10": -4.14, "optB88-vdW": -3.21, "RPBE": -0.45}, {"member": "(MeCp)*, 3 in the cell, or 1.6 a nm² (MeCp is methylcyclopentadienyl, C6H7)", "note": "Its own record lists doubts.", "rev-vdW-DF2": -2.21, "r²SCAN+rVV10": -2.78, "optB88-vdW": -2.15, "RPBE": 1.12}, {"member": "H*, 10 in the cell, or 5.5 a nm²", "note": "Its own record lists doubts.", "rev-vdW-DF2": -2.98, "r²SCAN+rVV10": -3.72, "optB88-vdW": -2.69, "RPBE": 0.36}, {"member": "CO*, 14 in the cell, or 7.7 a nm²", "note": "Its own record lists doubts.", "rev-vdW-DF2": -1.23, "r²SCAN+rVV10": -1.92, "optB88-vdW": -0.99, "RPBE": 4.18}, {"member": "NH*, 14 in the cell, or 7.7 a nm²", "note": "Its own record lists doubts.", "rev-vdW-DF2": -0.82, "r²SCAN+rVV10": -1.44, "optB88-vdW": -0.76, "RPBE": 2.41}, {"member": "O*, 14 in the cell, or 7.7 a nm²", "note": "Its own record lists doubts.", "rev-vdW-DF2": -1.15, "r²SCAN+rVV10": -2.14, "optB88-vdW": -1.01, "RPBE": 2.67}], "agreement": {"margin": 0.05, "all methods but RPBE": {"on_each_member's_sign": {"agree": 6, "disagree": 0}, "on_each_pair's_order": {"agree": 14, "disagree": 1}}, "all methods": {"on_each_member's_sign": {"agree": 1, "disagree": 5}, "on_each_pair's_order": {"agree": 12, "disagree": 3}}, "r²SCAN+rVV10 against rev-vdW-DF2": {"on_each_member's_sign": {"agree": 6, "disagree": 0}, "on_each_pair's_order": {"agree": 14, "disagree": 1}, "mean_difference": -0.71, "mean_absolute_difference_as_percent_of_the_mean_size": 35.9, "mean_absolute_difference_in_changes_between_members_as_percent_of_their_mean_size": 12.6}, "optB88-vdW against rev-vdW-DF2": {"on_each_member's_sign": {"agree": 6, "disagree": 0}, "on_each_pair's_order": {"agree": 14, "disagree": 0, "too_close_to_tell": 1}, "mean_difference": 0.178, "mean_absolute_difference_as_percent_of_the_mean_size": 9.0, "mean_absolute_difference_in_changes_between_members_as_percent_of_their_mean_size": 9.6}, "RPBE against rev-vdW-DF2": {"on_each_member's_sign": {"agree": 1, "disagree": 5}, "on_each_pair's_order": {"agree": 12, "disagree": 3}, "mean_difference": 3.7, "mean_absolute_difference_as_percent_of_the_mean_size": 186.6, "mean_absolute_difference_in_changes_between_members_as_percent_of_their_mean_size": 68.8}}}]}